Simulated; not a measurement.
{"formula": "YCoIrB2", "space_group": "I-4m2", "property": "optical response and colour of a metal", "method": {"name": "r²SCAN", "program": "dft", "known_error": "In our tests on 21 metals, its reflectance near 633 nm missed the measured one by 4 percentage points in the median, but by 19 to 28 in copper, TiN and AuAl₂, and in an earlier test by 38 in VN."}, "notes": ["The spectrum is that of independent particles, without local fields or spin–orbit coupling. The free electrons' damping isn't calculated, but taken as 0.1 eV. The transitions between bands are smeared by 0.1 eV, and their lifetimes, which would smooth peaks and dips, are left out.", "A reflectance is a flat surface's at normal incidence, and the colour is that of its mirror reflection in daylight. They and ε are means over polarisations. The film is free-standing and has that mean ε, and the sunlight is AM1.5G. The sphere is far smaller than the wavelength, and a value for a range is a mean over photon energy. The dip is the lowest clear local minimum from 390 to 750 nm, and its place is only rough.", "The lowest plasmon is taken as the first energy at which ε₁ rises through zero with an ε₂ under 2, or under 5 if that zero is sharp. The strongest peak of energy loss can lie far higher. Over 8 eV ε₁ often grazes zero, so the plasmon can be many eV wide, and another zero could have counted. Its energy hasn't been tested against measurement.", "The remaining notes are on the crystal's structure and ground state.", "r²SCAN puts the magnetic metals Cr, Fe and Co too low in energy beside many of their compounds, so one that has been made can seem unstable, most of all where that element is among its competing phases."], "structure": {"cell": {"a": 3.689, "c": 9.534}, "sites": [["Y", "2a", 0, 0, 0], ["Co", "2c", 0, 0.5, 0.25], ["Ir", "2d", 0, 0.5, 0.75], ["B", "4e", 0, 0, 0.3514]], "relaxed_in": "r²SCAN", "starting_structure": "a calculated one from the Alexandria database"}, "values": {"unscreened_plasma_energy_of_free_electrons_eV": 4.6, "least_unscreened_plasma_energy_over_polarisations_eV": 4.08, "polarisation_of_plasmon_and_onset": "along c", "lowest_plasmon_eV": 15.33, "interband_onset_eV": null, "reflectance_percent": {"450 nm": 41, "550 nm": 44, "633 nm": 45, "650 nm": 46}, "permittivity_at_633_nm": {"ε1": 3.8, "ε2": 13}, "dip_in_reflectance": {"wavelength_nm": 410, "reflectance_percent": 37}, "interband_ε2": {"0.5 eV": 22, "0.75 eV": 19, "1 eV": 24, "1.25 eV": 19, "1.5 eV": 14, "2 eV": 13, "3 eV": 10, "5 eV": 8.7}, "colour_CIELAB": {"L*": 72, "a*": -1, "b*": 3, "C*": 4}, "sunlight_absorbed_by_an_opaque_piece_percent": 49, "daylight_through_a_10_nm_film_percent": 32, "width_of_hyperbolic_range_eV": 0.0, "absorption_of_a_small_sphere_in_water_um2_per_um3": {"400 to 700 nm": 18, "700 to 1350 nm": 7.4}, "mean_interband_ε2_from_800_to_2500_nm": 20}, "ground_state": {"method": "r²SCAN", "program": "dft", "energy_above_hull_meV_per_atom": 31, "magnetic_order": "none"}, "notes_on_the_results": {"notes": ["The free electrons' plasma energy is 4.60 eV (4.1 across c and 5.5 along c). The plasmon is given for light polarised along c, where the crystal conducts best. That polarisation's ε₁ first rises through zero at 2.22 eV, but with an ε₂ of 8.0 that is too damped to count as a plasmon. The lowest zero that is sharp, or has little loss, is the plasmon at 15.33 eV.", "Up to 8 eV, the mean ε₂ of the transitions between bands has local peaks of 24 at 1.0 eV and 8.4 at 6.6 eV. For light polarised along c, the ε₂ of the transitions between bands is already over 1 at 0.3 eV, the lowest energy that is looked at, so no onset is given. A clear window, in which it stays under 1 just above the plasmon, is looked for only where the plasmon lies under 5 eV.", "At 633 nm, by axis, ε is 6.8 + 16i across c and −2.2 + 8.5i along c.", "The absorption of a small sphere of it in water has no strong, clear peak between 0.5 and 5 eV, but rises to 47 μm² per μm³ by 5 eV. The sphere's plasmon needs ε₁ near −3.5 and a small ε₂.", "From 0.87 eV to 2.22 eV, ε₁ is negative for one polarisation and positive for another, and that is the widest of several such stretches. But to count as hyperbolic it has to be larger in size than ε₂ in both, and no such range is 0.05 eV wide. Within that stretch it comes nearest at 1.84 eV, where ε is 6.0 + 15i across c and −3.2 + 9.6i along c."]}, "run_times": {"this_property": ["r²SCAN single point with independent-particle optics (5 atoms, 864 k-points, 64 bands, k·p interpolation between the k-points): 41 s on 4 vCPUs (AMD EPYC)."]}}